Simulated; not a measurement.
{"formula": "Ba8CaB6N12", "space_group": "Pm-3m", "property": "band gap under pressure", "method": {"name": "r²SCAN, from cells of slightly less and more volume with the shape and atoms relaxed, at 0 K", "program": "dft", "known_error": "In our tests of r²SCAN on nine mostly stiff crystals without moments, the gap's dE/d ln V was on average 1.0 eV from the measured one and its dE/dP 7 meV per GPa, though a soft crystal's error per GPa can be many times that."}, "notes": ["The remaining notes are on the crystal's structure and ground state.", "The gap in r²SCAN is typically 20 to 30% too narrow, by our tests."], "caution": "Some of these results are doubtful; see the notes after them.", "structure": {"cell": {"a": 7.914}, "sites": [["Ba", "8g", 0.2613, 0.2613, 0.2613], ["Ca", "1a", 0, 0, 0], ["B", "3c", 0, 0.5, 0.5], ["B", "3d", 0.5, 0, 0], ["N", "6e", 0.3286, 0, 0], ["N", "6f", 0.1691, 0.5, 0.5]], "relaxed_in": "r²SCAN", "starting_structure": "a guess, made by putting other elements into another crystal's structure, and relaxing or resizing it with learned potentials"}, "values": {"gap_slope_with_pressure_meV_per_GPa": null, "gap_slope_with_log_volume_eV": null, "least_direct_gap_slope_with_log_volume_eV": null, "hydrostatic_bulk_modulus_GPa": 68.7}, "ground_state": {"method": "r²SCAN", "program": "dft", "energy_above_hull_meV_per_atom": 3, "band_gap_eV": 2.64, "magnetic_order": "none"}, "notes_on_the_results": {"notes": ["With 2% less and more volume (steps of 0.02 in ln V), and the shape and atoms relaxed, the pressure changes by +1.44 and −1.31 GPa, which is a bulk modulus of 68.7 GPa.", "The r²SCAN gap changes by +21 meV when squeezed and by −37 meV when stretched. Those make no single slope. The squeezed side alone gives a dE/d ln V of −1.05 eV and the stretched side −1.84, and neither counts as a result.", "The least direct gap is given no slope, since the cell folds the bands of a smaller one."]}, "run_times": {"this_property": ["r²SCAN relaxation in a fixed cell, 3 runs (27 atoms, 5×5×5 k-mesh): from 9 s (1 step) to 19 s (4 steps) on 16 vCPUs (AMD EPYC), summing to 42 s.", "r²SCAN single point with band energies, 3 runs (27 atoms, 3×3×3 k-mesh, bands at 16 k-points): 8 to 9 s each on 16 vCPUs (AMD EPYC), summing to 25 s.", "Together these used 18 vCPU-minutes."]}}